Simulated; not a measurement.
{"formula": "Ca8Pd2Au", "space_group": "Cm", "property": "orbital make-up of the electronic states", "method": {"name": "r²SCAN, with Löwdin's projections of the states", "program": "our DFT code", "known_error": "In our tests on 61 crystals, our DFT code and VASP agreed within 0.05 eV on a centre and 1 point on a share nine times in ten, but another choice of orbitals often changes a share by 10 to 60% of itself, and typically moves a centre by 0.1 eV, or by 0.3 for an early metal's d and 0.7 for a metal's p."}, "notes": ["Our DFT code projects the states on free atoms' orbitals, made orthogonal by Löwdin's method, and our own script averages over energy, so counts and shares are approximate.", "A shell's centre is the mean energy of the middle 80% of its filled states, over all its element's atoms, and its marks are the means around their 10% and 90% points. Its count includes its share of the bonds, so a formally empty shell has one too.", "Energies are from the Fermi level, and states are counted down to −12 eV. A shell may have gaps between its marks, so its centre is a mean and needn't be a level. Weight in a distant band can pull a mark far out, and the centre too.", "Densities of states are of both spins, and are converged to about 5%, except beside narrow peaks and in dips. Those at the Fermi level are averaged over about 0.1 eV, so beside a steep edge they take in its tail.", "The empty d shell of Ca is projected on for the shares, and not for the counts.", "The d shell of Ca is wide enough to take in part of the neighbours' states, so its weight at the Fermi level can be too high.", "These states are calculated without spin–orbit coupling, which would split Au 5d."], "caution": "Some of these results are doubtful; see the notes after them.", "structure": {"cell": {"a": 8.793, "b": 13.13, "c": 6.299, "beta": 107.75}, "sites": [["Ca", "2a", 0, 0, 0], ["Ca", "2a", 0.2768, 0, 0.6162], ["Ca", "4b", 0.132, 0.2829, 0.7971], ["Ca", "4b", 0.3426, 0.3678, 0.3914], ["Ca", "4b", 0.4295, 0.1341, 0.1962], ["Pd", "4b", 0.1428, 0.1866, 0.3175], ["Au", "2a", 0.6346, 0, 0.9922]], "relaxed_in": "r²SCAN", "starting_structure": "a calculated one from the Alexandria database"}, "values": {"filled_shells": {"Pd 4d": {"electrons_per_atom": 9.7, "centre_eV": -3.04, "lower_mark_eV": -3.3, "upper_mark_eV": -2.8}, "Au 5d": {"electrons_per_atom": 9.9, "centre_eV": -4.85, "lower_mark_eV": -5.0, "upper_mark_eV": -4.7}}, "states_at_the_fermi_level_per_eV_per_atom": 0.63, "mean_states_per_eV_per_atom_in_ranges_from_the_fermi_level": {"−1.5 to 0 eV": 0.49, "−0.3 to 0 eV": 0.49, "0 to 0.3 eV": 0.76, "0 to 1.5 eV": 1.04}, "shares_at_the_fermi_level_percent": {"Ca 3d": 57, "Pd 4d": 2, "the rest": 41}, "states_at_the_fermi_level_per_eV_per_atom_of_its_element": {"Ca 3d": 0.49, "Pd 4d": 0.072, "Au 5d": 0.034}}, "ground_state": {"method": "r²SCAN", "program": "our DFT code", "energy_above_hull_meV_per_atom": 75, "magnetic_order": "none"}, "notes_on_the_results": {"notes": ["Within 1.5 eV of the Fermi level the density of states, per eV and atom and averaged over about 0.1 eV, is highest (1.53) at +1.40 eV. Within 1.5 eV of the Fermi level it is lowest (0.39) at −1.00 eV.", "The rest of the states lies in shells that aren't named, such as most elements' outer s, or in no orbital, as between the atoms. At the Fermi level it is so large that the named shells are a poor description. Most metals' empty p shells aren't projected on, so their neighbours' counts and shares take in part of that weight."]}, "run_times": {"this_property": ["Our DFT code, r²SCAN single point with density of states, 2 runs (11 atoms, 150 k-points, 1,100-point k-mesh for the density of states): 1.9 to 2.2 min each on 16 vCPUs (AMD EPYC).", "Of these, the runs added for the analysis of the shells (methods run: r²SCAN) used 35 vCPU-minutes.", "Of these, the runs added for the analysis of the Fermi level (methods run: r²SCAN) used 30 vCPU-minutes.", "A calculation may also rest on runs that weren't added for it."]}}